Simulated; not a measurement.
{"formula": "La2RuC4", "space_group": "Ibam", "property": "electric field gradients and quadrupole couplings", "method": {"name": "r²SCAN", "program": "dft", "known_error": "In our tests on 74 crystals, 83 quadrupole couplings of various elements lay typically 10% from the measured ones, and within 25% four times in five, though small ones can be far off."}, "notes": ["The gradients are for atoms at rest. Vzz is the tensor's principal value of largest size. A coupling is the size of eQVzz/h, for the isotope's tabulated quadrupole moment Q (Stone, IAEA, INDC(NDS)-0833, 2021). A site's number counts its element's sites in the structure's order."], "caution": "Some of these results are doubtful; see the notes after them.", "values": {"sites": {"La": {"Vzz_1e21_V_per_m2": -6.07, "asymmetry": 0.49, "Vzz_axis": "at 28° to its shortest bond (to C)", "isotope": "139La", "quadrupole_coupling_size_MHz": 30.2, "highest_NQR_line_MHz": 6.32}, "Ru": {"Vzz_1e21_V_per_m2": 9.95, "asymmetry": 0.5, "isotope": "101Ru", "quadrupole_coupling_size_MHz": 111, "highest_NQR_line_MHz": 31.8}, "C1": {"Vzz_1e21_V_per_m2": -3.6, "asymmetry": 0.28}, "C2": {"Vzz_1e21_V_per_m2": -2.36, "asymmetry": 0.25}}}, "structure": {"cell": {"a": 7.919, "b": 10.237, "c": 5.466}, "sites": [["La", "8j", 0.152, 0.3497, 0], ["Ru", "4a", 0, 0, 0.25], ["C", "8j", 0.1687, 0.0729, 0], ["C", "8j", 0.1714, 0.6203, 0]], "relaxed_in": "r²SCAN", "starting_structure": "a calculated one from the Alexandria database"}, "ground_state": {"method": "r²SCAN", "program": "dft", "energy_above_hull_meV_per_atom": 19, "magnetic_order": "none"}, "notes_on_the_results": {"notes": ["At Ru, C1 and C2, a coarser mesh of k-points may change the gradient by up to a quarter, or by 0.04 × 10²¹ V/m² where it is small."]}, "run_times": {"this_property": ["r²SCAN single point with electric field gradients, 2 runs (14 atoms): 8 s (500 k-points) and 17 s (864 k-points) on 16 vCPUs (AMD EPYC)."]}}